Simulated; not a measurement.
{"formula": "CsRb2U2O7", "space_group": "Cmcm", "property": "relaxed structure and formation energy", "method": {"name": "r²SCAN+U (U = 1 eV on uranium)", "program": "dft", "known_error": "On oxides and halides of Ce and uranium in our tests, it missed measured formation enthalpies by 0.04 eV per atom on average."}, "notes": ["A learned potential took the relaxation's first steps, and DFT finished it. No distortion of lower symmetry was looked for, except any that an order of spins or orbitals brings, so the crystal may be unstable against one.", "The values with spin–orbit coupling rest on a further run, with no atom moved and the spins started along c. All the others leave it out.", "The hull is built from a list of measured and predicted phases of these elements, in the same method. Most of those were relaxed by a learned potential and then loosely by DFT, which in a few left the potential's cell as it was.", "The energies of the metals with a U, and of O₂, F₂ and Cl₂, each have a shift that is fitted to measured formation enthalpies.", "A label such as Rb1 counts that element's sites, in the structure's order.", "The formation energy is relative to bcc Cs, bcc Rb, uranium's fitted energy and O₂'s fitted energy.", "Our list of phases has no other structure of this formula, so none was compared.", "The moments on uranium are the spins alone, without the orbital moment, which opposes the spin and is usually as large or larger. The real moments on uranium, and their order, may be quite different, or they may vanish.", "Uranium has no stable isotope, so this crystal is radioactive.", "The formation energy isn't corrected for spin–orbit coupling.", "In our tests on UO₂, CeO₂ and CeF₃, the gap in r²SCAN+U was about 1 to 3 eV too narrow (against the measured gaps in Chen and Kaltsoyannis, J. Phys. Chem. C 126, 11426, 2022; Lukens et al., Chemical Science, 2023; and Itoh et al., Journal of Luminescence, 2009).", "With spin–orbit coupling a gap in r²SCAN+U is usually too narrow, so it needn't be nearer the real one than the gap without.", "r²SCAN+U can choose the wrong magnetic order, or give one to a crystal that really has none.", "With a U, an order of the f orbitals can distort a crystal far more than it really does."], "caution": "Some of these results are doubtful; see the notes after them.", "values": {"formation_energy_eV_per_atom": -2.899, "energy_above_hull_meV_per_atom": 56, "band_gap_eV": 1.5, "gap_is_direct": false, "least_direct_gap_eV": 1.54, "density_g_per_cm3": 6.76, "volume_Å3_per_atom": 18.25, "magnetic_order": "ferromagnetic", "kind_of_order_is_decided_in_this_method": true, "net_moment_μB_per_formula_unit": 1.0, "band_gap_with_spin_orbit_eV": 1.23, "dimensions_of_bonding": 3, "is_polar": false, "nearest_neighbours_Å": {"U–O": 1.92, "Rb–O": 2.86, "Cs–O": 3.09}, "neighbours": {"Cs": "12 O (2 at 3.09, 2 at 3.10 and 8 at 3.13 Å) [CsO₁₂ cuboctahedron]", "Rb1 and Rb2": "9 O at 2.86 to 3.10 Å", "U1": "6 O (1 at 1.96, 4 at 2.20 and 1 at 2.42 Å) [UO₆ octahedron, uneven bonds]", "U2": "6 O (1 at 1.92, 1 at 2.04 and 4 at 2.17 Å) [UO₆ octahedron, uneven bonds]", "O1 and O3": "1 U at 1.92 to 1.96 Å and 5 Rb at 2.86 to 3.10 Å", "O2": "2 U at 2.04 and 2.42 Å (180° apart) and 4 Cs (2 at 3.09 and 2 at 3.10 Å)", "O4": "2 U at 2.17 and 2.20 Å (180° apart), 2 Rb at 3.07 and 3.08 Å and 2 Cs at 3.13 Å"}, "shortest_distances_of_other_pairs_Å": {"Rb–U": 3.76, "Cs–U": 3.8}, "lowest_mixture_of_other_formulas": [{"formula": "RbUO3", "space_group": "Pm-3m", "share_of_atoms": 0.417, "formation_energy_eV_per_atom": -3.158, "structure_is_from": "the Materials Project"}, {"formula": "Cs2UO4", "space_group": "I4/mmm", "share_of_atoms": 0.292, "formation_energy_eV_per_atom": -2.807, "structure_is_from": "the Materials Project"}, {"formula": "Rb2UO4", "space_group": "I4/mmm", "share_of_atoms": 0.292, "formation_energy_eV_per_atom": -2.81, "structure_is_from": "the Materials Project"}], "energy_above_that_mixture_meV_per_atom": 56}, "structure": {"cell": {"a": 6.181, "b": 22.936, "c": 6.181}, "sites": [["Cs", "4c", 0, 0.2501, 0.25], ["Rb", "4c", 0, 0.0584, 0.25], ["Rb", "4c", 0, 0.442, 0.25], ["U", "4c", 0, 0.652, 0.25], ["U", "4c", 0, 0.8463, 0.25], ["O", "4c", 0, 0.5665, 0.25], ["O", "4c", 0, 0.7575, 0.25], ["O", "4c", 0, 0.9302, 0.25], ["O", "16h", 0.2481, 0.1525, 0.5014]], "relaxed_in": "r²SCAN+U (U = 1 eV on uranium)", "before_relaxation": {"source": "a calculated one from the Alexandria database", "space_group": "I4/mmm", "cell": {"a": 4.392, "c": 23.087}, "sites": [["Cs", "2a", 0, 0, 0], ["Rb", "4e", 0, 0, 0.1914], ["U", "4e", 0, 0, 0.4044], ["O", "2b", 0, 0, 0.5], ["O", "4e", 0, 0, 0.3194], ["O", "8g", 0, 0.5, 0.0966]]}}, "notes_on_the_results": {"notes": ["The crystal's relaxation began in space group I4/mmm with 12 atoms in the primitive cell, and didn't keep that symmetry.", "Through its 6 O, each U shares corners with 5 U (U–O–U 180°). That count leaves out Cs and Rb.", "Occupations of the f shells' natural orbitals, out of 1 for each spin, with U = 1 eV on uranium: U2, 0.39, 0.24 × 2, 0.15 × 2, 0.11, 0.00 in both spins; U1, majority 1.00, 0.25, 0.20 × 2, 0.09 × 2, 0.08 and minority 0.19, 0.16 × 2, 0.09 × 2, 0.07, 0.00. These 5f orbitals are found without spin–orbit coupling, which would mix them, so the real states are combinations of them.", "The electrons with a U may settle in several states, and this is the lowest that a search found in this cell. The orbitals with a U have less symmetry than the starting structure, and the atoms were free to follow.", "The band gap runs from the top of the valence bands at the zone-boundary point k = (0.5, 0.5, 0.5) in the majority spin to the bottom of the conduction bands at the zone-boundary point k = (0, 1, 0) in the other. The least direct gap within one spin lies at the zone-boundary point k = (0, 1, 0). Here k is in the reciprocal axes of the conventional cell."]}, "run_times": {"relaxation_and_ground_state": ["The learned potential PET-OMat, first guess at the structure, which DFT may not use (12 atoms): 8 s on 4 vCPUs (AMD EPYC).", "r²SCAN+U single point, 13 runs: from 21 s (12 atoms, 128 k-points, light settings) to 2.6 min (12 atoms, 100 k-points, spin-polarised, light settings) on 4 vCPUs (Intel Xeon), summing to 13 min.", "r²SCAN+U single point, 10 runs (spin-polarised): from 24 s (24 atoms, 64 k-points, light settings) to 2.0 min (24 atoms, 120 k-points) on 16 vCPUs (Intel Xeon), summing to 11 min.", "r²SCAN+U search for the lowest filling of the orbitals, 2 runs (spin-polarised, light settings): 47 s (24 atoms, 9 k-points) and 2.3 min (12 atoms, 25 k-points) on 4 vCPUs (Intel Xeon).", "r²SCAN+U relaxation, 3 runs (spin-polarised): from 3.0 min (12 atoms, 243 k-points, 8 steps) to 8.2 min (24 atoms, 48 k-points, 13 steps) on 16 vCPUs (Intel Xeon), summing to 15 min.", "r²SCAN+U single point with band energies, 3 runs (24 atoms, spin-polarised): from 46 s (24 k-points, bands at 15 k-points) to 2.4 min (120 k-points, bands at 49 k-points) on 16 vCPUs (Intel Xeon), summing to 5.5 min.", "r²SCAN+U+SOC single point with band energies, 2 runs (24 atoms, 24 k-points): 4.5 min (bands at 15 k-points) and 16 min (with a search for the band edges over many further k-points) on 16 vCPUs (Intel Xeon).", "Together these used 15 vCPU-hours."]}}